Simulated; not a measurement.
{"formula": "AgCuF6", "space_group": "R-3", "property": "band gap and magnetic moments under pressure", "method": {"name": "r²SCAN, from cells of slightly less and more volume with the shape and atoms relaxed, at 0 K", "program": "dft", "known_error": "In our tests of r²SCAN on nine mostly stiff crystals without moments, the gap's dE/d ln V was on average 1.0 eV from the measured one and its dE/dP 7 meV per GPa, though a soft crystal's error per GPa can be many times that, and those tests say nothing of a magnet's slopes."}, "notes": ["The remaining notes are on the crystal's structure and ground state.", "r²SCAN can choose the wrong magnetic order, or give one to a crystal that really has none."], "caution": "Some of these results are doubtful; see the notes after them.", "values": {"gap_slope_with_pressure_meV_per_GPa": 29.3, "gap_slope_with_log_volume_eV": -0.81, "least_direct_gap_slope_with_log_volume_eV": -0.28, "log_moment_slope_with_log_volume": -0.62, "hydrostatic_bulk_modulus_GPa": 27.6}, "structure": {"cell": {"a": 5.025, "c": 13.686}, "sites": [["Ag", "3a", 0, 0, 0], ["Cu", "3b", 0, 0, 0.5], ["F", "18f", 0.018, 0.3738, 0.246]], "relaxed_in": "r²SCAN", "starting_structure": "a calculated one from the Open Quantum Materials Database"}, "ground_state": {"method": "r²SCAN", "program": "dft", "energy_above_hull_meV_per_atom": 1, "band_gap_eV": 1.02, "magnetic_order": "ferrimagnetic"}, "notes_on_the_results": {"notes": ["With 2% less and more volume (steps of 0.02 in ln V), and the shape and atoms relaxed, in the same magnetic order, the pressure changes by +0.59 and −0.51 GPa, which is a bulk modulus of 27.6 GPa. Each 1% of volume changes a by 0.54% and c by −0.09%.", "The r²SCAN gap changes by +15 meV when squeezed and by −17 meV when stretched, so dE/d ln V is −0.81 eV and dE/dP is 29.3 meV per GPa.", "The least direct gap changes by +5 meV when squeezed and by −6 meV when stretched, so its dE/d ln V is −0.28 eV and its dE/dP is 10.1 meV per GPa.", "The integral of the spin density's size, which is 0.36 μB per atom, changes by +1.17% when squeezed and by −1.29% when stretched, so d ln m/d ln V is −0.62.", "A slope of under 1 eV in the volume is within the method's error, so even its sign is unsure.", "The remaining notes are on the crystal's structure and ground state.", "The crystal's relaxation began in space group P-1 with 8 atoms in the primitive cell, and ended within 0.03 Å of the higher symmetry of space group R-3.", "Without a U, the gap in r²SCAN of a compound with moments on an open d shell can be several times too narrow."]}, "run_times": {"this_property": ["r²SCAN relaxation in a fixed cell, 5 runs (8 atoms, 432 k-points, spin-polarised): from 5 s (3 steps) to 21 s (4 steps) on 16 vCPUs, summing to 68 s.", "r²SCAN single point with band energies, 3 runs (8 atoms, 432 k-points, bands at 44 k-points, spin-polarised): 8 to 10 s each on 16 vCPUs (Intel Xeon), summing to 28 s.", "Together these used 26 vCPU-minutes."]}}